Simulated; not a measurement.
{"formula": "Zn2In2S5", "space_group": "R3m", "property": "Seebeck coefficient against doping and temperature", "of": {"carriers": "holes"}, "method": {"name": "Boltzmann equation at a constant relaxation time, on r²SCAN's bands with spin–orbit coupling and without rVV10", "program": "The DFT code and BoltzTraP2 26.3.1", "known_error": "In our tests on 18 doped crystals with gaps under 1 eV in r²SCAN, it missed 76 measured coefficients by 24 μV/K in the median, and nine in ten by under 100. Our checks add no k-points between the lines that a note describes, so a value can occasionally be off by several times what they show, above all where many bands cross near an edge, as in a supercell."}, "notes": ["The undoped values hang on the gap, and the coefficient above all on the assumption that electrons and holes have the same relaxation time. At 300 K they hold only for a perfect crystal, since a real one's defects can outnumber so few carriers.", "Each mass is that of one parabolic band with as many holes and the same conductivity or Seebeck coefficient. Those are of the holes alone, and count the undoped crystal's own among them.", "While one sign of carrier conducts, the coefficient depends on how the relaxation time changes with energy, and not on its length. The second set of values has scattering in proportion to the density of states, which in doped crystals missed measurements by more, nearly always falling short, and sometimes had the wrong sign.", "The highest power factor is sought among the dopings of 10¹⁷ to 10²¹ per cm³ that give the coefficient the carriers' own sign, and leave the Fermi level within 0.5 eV of the gap.", "Doping only moves the Fermi level in the static crystal's bands, which is crude at 10²¹ per cm³. Phonon drag and polarons are left out, and whether the crystal can be so doped or so heated isn't calculated."], "caution": "Some of these results are doubtful; see the notes after them.", "structure": {"cell": {"a": 3.864, "c": 45.492}, "sites": [["Zn", "3a", 0, 0, 0], ["Zn", "3a", 0, 0, 0.1691], ["In", "3a", 0, 0, 0.407], ["In", "3a", 0, 0, 0.585], ["S", "3a", 0, 0, 0.0961], ["S", "3a", 0, 0, 0.2233], ["S", "3a", 0, 0, 0.3522], ["S", "3a", 0, 0, 0.4886], ["S", "3a", 0, 0, 0.951]], "relaxed_in": "r²SCAN+rVV10", "starting_structure": "a calculated one from the Materials Project"}, "values": {"net_doping_per_cm3": [1e+18, 1e+19, 1e+20, 1e+21], "seebeck_coefficient_microvolt_per_K": {"300 K": [544, 348, 159, 20], "600 K": [9, 387, 216, 38], "900 K": [-96, 134, 243, 63]}, "seebeck_coefficient_with_scattering_by_density_of_states_microvolt_per_K": {"300 K": [501, 319, 147, 11], "600 K": [-328, 112, 202, 16], "900 K": [-215, -213, 170, 29]}, "seebeck_coefficient_by_axis_microvolt_per_K": {"a": {"300 K": [544, 348, 159, 20], "600 K": [120, 396, 216, 38], "900 K": [-29, 205, 245, 62]}, "c": {"300 K": [350, 430, 224, 34], "600 K": [-433, -489, 213, 185], "900 K": [-294, -352, -150, 296]}}, "conductivity_over_relaxation_time_1e18_per_ohm_m_s": {"300 K": [0.029, 0.29, 2.9, 27], "600 K": [0.096, 0.3, 2.9, 25], "900 K": [0.57, 0.54, 2.8, 23]}, "conductivity_over_relaxation_time_by_axis_1e18_per_ohm_m_s": {"a": {"300 K": [0.044, 0.43, 4.4, 41], "600 K": [0.12, 0.45, 4.4, 38], "900 K": [0.64, 0.7, 4.2, 34]}, "c": {"300 K": [6.4e-05, 0.00056, 0.0076, 0.15], "600 K": [0.058, 0.0093, 0.012, 0.2], "900 K": [0.43, 0.21, 0.038, 0.35]}}, "undoped_seebeck_coefficient_microvolt_per_K": {"300 K": -404, "600 K": -188, "900 K": -118}, "undoped_seebeck_coefficient_with_scattering_by_density_of_states_microvolt_per_K": {"300 K": -610, "600 K": -309, "900 K": -210}, "undoped_seebeck_coefficient_by_axis_microvolt_per_K": {"a": {"300 K": -287, "600 K": -108, "900 K": -57}, "c": {"300 K": -682, "600 K": -386, "900 K": -286}}, "undoped_conductivity_over_relaxation_time_1e18_per_ohm_m_s": {"300 K": 0.0014, "600 K": 0.12, "900 K": 0.6}, "undoped_conductivity_over_relaxation_time_by_axis_1e18_per_ohm_m_s": {"a": {"300 K": 0.0015, "600 K": 0.13, "900 K": 0.66}, "c": {"300 K": 0.0013, "600 K": 0.1, "900 K": 0.48}}, "undoped_carriers_of_each_sign_per_cm3": {"300 K": 8300000000000000.0, "600 K": 8.1e+17, "900 K": 4.9e+18}, "fermi_level_below_the_valence_band_top_eV": {"300 K": [-0.1, -0.04, 0.04, 0.31], "600 K": [-0.23, -0.13, 0.0, 0.3], "900 K": [-0.28, -0.22, -0.04, 0.27]}, "conductivity_mass_in_electron_masses": {"300 K": [0.97, 0.97, 0.96, 1.0], "600 K": [0.97, 0.97, 0.97, 1.1], "900 K": [1.0, 1.0, 1.0, 1.2]}, "seebeck_mass_in_electron_masses": {"300 K": [1.5, 1.5, 1.4, 0.66], "600 K": [null, 1.2, 1.2, 0.64], "900 K": [1.1, 1.1, 1.0, 0.71]}, "highest_power_factor_over_relaxation_time_1e10_W_per_m_K2_s": {"300 K": 7.4, "600 K": 15, "900 K": 20}, "doping_at_that_power_factor_per_cm3": {"300 K": 1e+20, "600 K": 2e+20, "900 K": 3e+20}, "seebeck_coefficient_at_that_power_factor_microvolt_per_K": {"300 K": 156, "600 K": 168, "900 K": 170}, "gap_of_these_bands_eV": 0.37}, "ground_state": {"method": "r²SCAN+rVV10", "program": "dft", "energy_above_hull_meV_per_atom": 86, "magnetic_order": "none"}, "notes_on_the_results": {"notes": ["The undoped crystal's own electrons and holes change the coefficient by 10 μV/K or more up to 10¹⁹ per cm³ at 600 K and up to 10¹⁹ at 900 K, and the second set's often at heavier doping and lower temperature too. Those values, of which some even have their sign reversed, hang on the gap, and on giving electrons and holes the same relaxation time. r²SCAN usually makes a gap too narrow. HSE06 gives these bands a gap of 0.85 eV.", "The bands have a gap of 0.37 eV, against a gap of 0.38 eV without spin–orbit coupling.", "The sums count the calculated bands' states within 1.2 eV of the band edges, with BoltzTraP2's limit on the Fermi function's argument (fd._FD_XMAX) set to 60. For the second set, our script finds the mean squared velocity at each energy in bins of 0.005 meV, on up to eight randomly shifted k-meshes.", "BoltzTraP2 interpolated the bands from 312 k-points that symmetry leaves distinct, and misses further points near the edges by about 1 meV. The crystal's lattice planes lie up to 15.2 Å apart, so each k-point near a band edge was put on a line of 16 across the zone, at right angles to those planes. As a check, the sums were repeated with lines of half as many, and with a Fourier series that is smoother from one line to the next, each time with other random shifts. That changes the given tables of Seebeck coefficients and conductivities by 4% or less, with a coefficient's size taken as at least 86 μV/K and at most 500. A Seebeck mass is also null where the coefficient is under 10 μV/K in size.", "The values without an axis are for grains of all orientations side by side. It can conduct under 5% as well along c as it does at best, so the coefficient there is of little use, and a few carriers of the other sign can set it.", "The remaining notes are on the crystal's structure and ground state.", "In r²SCAN+rVV10, a gap as narrow as this crystal's is often half the real one, or less."]}, "run_times": {"this_property": ["r²SCAN single point, 2 runs (9 atoms): 4 s (64 k-points) and 8 s (200 k-points) on 4 vCPUs (AMD EPYC).", "r²SCAN single point with band energies, 2 runs (9 atoms, 128 k-points): 7 s (bands at 13 k-points) and 14 s (bands at 88 k-points) on 4 vCPUs (AMD EPYC).", "r²SCAN+SOC single point with band energies, 4 runs (9 atoms, 121 k-points): from 8 s (bands at 3 k-points) to 15 s (bands at 42 k-points) on 16 vCPUs (AMD EPYC), summing to 45 s.", "r²SCAN+SOC single point with band energies (9 atoms, 121 k-points, bands at 234 k-points): 60 s on 16 vCPUs (Intel Xeon).", "BoltzTraP2, band interpolation and Boltzmann transport, 3 runs (9 atoms, 10 bands): from 26 s to 32 s (both of those: 312 irreducible k-points) on 4 vCPUs (Intel Xeon), summing to 89 s.", "Together these used 36 vCPU-minutes."]}}